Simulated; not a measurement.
{"material": "amorphous Zr₆₆Hf₁₈Mg₁₆ oxide", "family": "amorphous high-κ oxides", "design": {"base": "Zr", "second": "Mg", "second_percent": 16, "third": "Hf", "third_percent": 18, "fourth": null, "fourth_percent": 0, "nitrogen": 0}, "nominal_atomic_percent": {"Hf": 6.34, "Mg": 5.63, "O": 64.79, "Zr": 23.24}, "method": "One cell of this glass, which learned potentials quenched from the melt and DFT then relaxed. One cell's values scatter about the glass's. Springs kept the hot anions from pairing. So fast a quench leaves more disorder than a real glass has, and the composition may really crystallise or unmix. VASP then calculated the cells in r²SCAN+rVV10 at one k-point, without spin. A cell counts as relaxed if no force is over 0.15 eV/Å. A learned potential proposes how the ions follow a strain or a field, and directions in which it slides are pinned. That can leave one cell's modulus a fifth too high. The moduli are Voigt's averages, an upper bound. Neighbours are counted within 1.32 times the cation's usual distance to its three nearest anions, and their means are over the cations. The mean bond length averages each kind of bond's median. The formation energy is from the elements' crystals and molecules, whose runs had their own cutoff and k-meshes, with no correction. The electrons' responses are plain r²SCAN's. The spectrum is of independent electrons on a finer mesh, with the empty bands raised by HSE06's shift. Tauc's line is fitted where α is 30,000 to 200,000 per cm, and no gap is given where it ends well below the cells' lowest transitions. The index is at 633 nm, from ε∞ in a finite field, with that spectrum's dispersion.", "check_against_measurements": {"summary": "Against measurements on dense films and bulk glasses of oxides and oxynitrides, this method's mean error, and its root-mean-square error in a change, were: density 1% low and 5% (45 cases); Young's modulus 18% low and 21% (29 cases); index 1% high and 3% (34 cases); dielectric constant κ 3% low and 37% (76 cases); Tauc gap 13% low and 23% (31 cases, and 1 with no value). Over amorphous materials of all sorts, they were 1% high and 2% for 50 bond lengths, and 1% high and 13% for 53 coordination numbers. No formation energy or thermal conductivity was compared.", "properties": {"density": {"bar": "met", "least_change_taken_as_resolved": "12%"}, "Young's modulus": {"bar": "missed, with an error in a change of 21% (23% among films), against a bar of 11% and 64% for predicting no change", "least_change_taken_as_resolved": "26%"}, "refractive index": {"bar": "missed, with an error in a change of 4.1% among films, against a bar of 3.5% and 19% for predicting no change", "least_change_taken_as_resolved": "7%"}, "dielectric constant κ": {"bar": "missed, with an error in a change of 37% (45% among films), against a bar of 15% and 90% for predicting no change", "least_change_taken_as_resolved": "57%"}, "Tauc gap": {"bar": "missed, with an error in a change of 23%, against a bar of 9% and 39% for predicting no change", "least_change_taken_as_resolved": "26%"}, "mean bond length": {"bar": "missed, with an error in a change of 2.7% among films, against a bar of 2% and 22% for predicting no change", "least_change_taken_as_resolved": "4%"}, "mean coordination number": {"bar": "missed, with an error in a change of 13% (15% among films), against a bar of 10% and 69% for predicting no change", "least_change_taken_as_resolved": "17%"}}}, "known_limit": "In the comparison with measurements, five of nine films with much La or Zr had a calculated κ of 1.6 to 1.8 times the measured one, though two of LaLuO₃ had a third too little. So a rise in κ that comes from adding either may not be real.", "atoms_in_the_cell": {"Hf": 7, "Mg": 5, "O": 65, "Zr": 23}, "density_g_per_cm3": 6.14, "youngs_modulus_gpa": 132.84, "mean_coordination": 6.286, "mean_bond_length_angstrom": 2.11, "formation_energy_ev_per_atom": -3.609, "bulk_modulus_gpa": 126.894, "shear_modulus_gpa": 50.109, "failures": [], "structure_from_the_learned_potential": {"cubic_cell_side_angstrom": 10.751, "positions_angstrom": {"Hf": [[0.985, 7.088, 3.525], [6.201, 4.5, 6.624], [8.539, 5.65, 2.903], [6.181, 10.707, 3.731], [4.082, 6.741, 3.422], [4.393, 1.438, 8.029], [7.741, 6.602, 8.541]], "Mg": [[3.81, 4.381, 9.018], [0.439, 0.49, 4.868], [2.985, 6.925, 0.314], [9.07, 5.897, 5.723], [1.84, 1.953, 10.587]], "O": [[7.649, 9.569, 2.667], [6.661, 9.032, 10.416], [5.217, 3.311, 5.294], [5.014, 1.845, 3.207], [10.541, 8.426, 2.435], [2.63, 8.349, 3.753], [2.223, 0.456, 3.99], [3.514, 10.346, 8.104], [5.06, 0.649, 9.898], [10.049, 6.061, 1.491], [4.783, 5.442, 7.655], [9.001, 9.871, 8.015], [9.618, 7.085, 7.222], [2.16, 0.093, 0.271], [5.06, 6.09, 5.14], [9.719, 3.292, 3.061], [4.726, 7.162, 1.466], [10.149, 0.264, 3.078], [3.805, 8.269, 9.703], [1.599, 8.47, 0.643], [0.454, 2.209, 5.746], [1.237, 3.613, 0.833], [1.154, 6.249, 10.08], [9.593, 10.328, 5.623], [1.416, 10.092, 6.303], [2.417, 5.991, 4.743], [2.269, 4.8, 7.665], [8.117, 1.211, 10.551], [3.859, 5.05, 0.107], [7.256, 6.277, 6.539], [0.124, 3.954, 8.915], [7.774, 4.447, 4.869], [2.299, 6.143, 2.173], [3.526, 2.315, 1.107], [6.057, 3.239, 0.102], [6.507, 6.027, 9.948], [7.285, 1.391, 4.943], [0.635, 1.224, 8.769], [0.447, 8.923, 8.986], [8.549, 1.708, 8.059], [7.225, 9.552, 5.25], [1.607, 7.349, 7.19], [2.183, 3.384, 3.697], [6.578, 8.204, 7.8], [10.674, 1.262, 0.648], [8.221, 7.198, 4.25], [5.79, 2.957, 8.057], [7.203, 1.493, 2.358], [0.005, 8.158, 4.969], [4.678, 4.827, 2.713], [6.072, 0.161, 7.555], [3.069, 2.057, 6.545], [10.347, 5.668, 4.048], [7.831, 4.548, 8.124], [7.328, 6.739, 1.709], [9.479, 6.423, 9.637], [4.198, 8.216, 6.343], [9.876, 9.655, 0.299], [5.405, 8.361, 3.768], [5.26, 10.334, 1.895], [2.965, 2.57, 9.036], [7.236, 4.251, 2.252], [10.73, 4.659, 6.373], [8.875, 3.572, 0.203], [4.598, 0.132, 5.091]], "Zr": [[3.488, 1.966, 4.546], [0.638, 10.281, 1.592], [10.626, 8.913, 6.947], [1.255, 2.804, 7.59], [0.33, 3.788, 4.498], [5.895, 5.272, 0.91], [2.961, 4.122, 1.796], [9.655, 0.367, 9.489], [5.309, 1.448, 0.968], [7.507, 2.945, 9.385], [3.262, 6.296, 6.539], [9.111, 9.122, 3.985], [6.665, 3.068, 3.85], [2.275, 9.559, 9.517], [6.276, 8.536, 1.515], [10.523, 7.71, 0.209], [6.194, 7.804, 5.694], [10.554, 4.646, 0.037], [9.039, 1.962, 1.631], [5.411, 9.382, 8.929], [3.048, 9.62, 5.291], [0.416, 5.903, 8.043], [7.864, 0.363, 6.672]]}}, "structure_relaxed_by_dft": {"cubic_cell_side_angstrom": 10.683, "positions_angstrom": {"Hf": [[0.844, 7.064, 3.363], [6.213, 4.437, 6.599], [8.435, 5.629, 2.93], [6.105, 10.614, 3.658], [4.05, 6.745, 3.33], [4.409, 1.471, 7.968], [7.737, 6.59, 8.513]], "Mg": [[3.725, 4.422, 8.979], [0.519, 0.458, 4.895], [2.924, 6.963, 0.268], [9.081, 5.876, 5.712], [1.865, 1.906, 10.575]], "O": [[7.58, 9.488, 2.613], [6.382, 9.052, 10.05], [5.236, 3.293, 5.206], [5.052, 1.83, 3.159], [10.426, 8.49, 2.349], [2.301, 8.683, 3.263], [2.202, 0.558, 3.746], [3.392, 10.399, 8.088], [5.057, 0.757, 9.784], [10.066, 6.069, 1.622], [4.79, 5.401, 7.623], [8.913, 9.672, 7.864], [9.585, 7.021, 7.26], [2.465, 0.156, 0.524], [5.0, 6.107, 5.104], [9.53, 3.096, 3.114], [4.74, 7.26, 1.43], [10.195, 0.242, 3.136], [3.585, 8.22, 9.512], [1.547, 8.528, 0.63], [0.43, 2.116, 5.813], [1.113, 3.426, 0.992], [1.169, 6.168, 10.064], [9.591, 10.267, 5.6], [1.531, 9.862, 6.067], [2.471, 6.663, 4.731], [2.271, 4.806, 7.577], [8.084, 1.092, 10.557], [3.794, 5.084, 0.12], [7.272, 6.17, 6.527], [0.197, 3.85, 8.963], [7.794, 4.403, 4.859], [2.29, 6.164, 2.176], [3.579, 2.426, 1.114], [6.063, 3.286, 0.041], [6.415, 6.174, 9.904], [7.301, 1.326, 4.904], [0.778, 1.044, 8.816], [0.353, 9.012, 9.034], [8.579, 1.569, 8.074], [7.195, 9.494, 5.157], [1.562, 7.331, 7.272], [2.134, 3.514, 3.788], [6.613, 8.144, 7.619], [10.633, 0.64, 0.641], [8.074, 7.153, 4.256], [5.904, 2.869, 7.924], [7.221, 1.445, 2.316], [10.571, 8.02, 4.905], [4.597, 4.883, 2.691], [5.961, 0.131, 7.389], [3.058, 2.118, 6.49], [10.285, 5.565, 4.047], [7.819, 4.528, 8.192], [7.312, 6.722, 1.67], [9.423, 6.26, 9.667], [4.238, 8.279, 6.517], [8.969, 9.084, 10.657], [5.035, 8.503, 3.948], [5.285, 10.243, 1.794], [2.965, 2.598, 9.006], [7.126, 4.28, 2.252], [10.611, 4.59, 6.379], [8.908, 3.413, 0.288], [4.505, 0.226, 5.028]], "Zr": [[3.539, 2.084, 4.529], [1.268, 10.164, 2.051], [10.608, 8.804, 6.888], [1.26, 2.686, 7.636], [0.193, 3.642, 4.532], [5.843, 5.276, 0.878], [2.883, 4.139, 1.784], [9.53, 0.068, 9.493], [5.325, 1.464, 0.917], [7.571, 2.858, 9.365], [3.279, 6.389, 6.588], [9.066, 9.151, 3.937], [6.771, 2.976, 3.801], [2.183, 9.69, 9.564], [6.39, 8.547, 1.194], [10.347, 7.76, 0.224], [6.256, 7.718, 5.627], [10.476, 4.625, 0.131], [9.144, 1.646, 1.656], [5.151, 9.213, 8.535], [3.156, 9.445, 5.012], [0.433, 5.801, 8.062], [7.832, 0.309, 6.644]]}}, "run_times": ["melt and quench on the learned potential PET-MAD-S 1.6 (with VASP's single points, to correct its pressure), 6 runs (99 to 102 atoms): 5,259 to 8,126 s each on 4 vCPUs (AMD EPYC).", "r²SCAN+rVV10 relaxation in VASP, 6 runs (99 to 102 atoms): 288 to 765 s each on 16 vCPUs (AMD EPYC, Intel Xeon).", "r²SCAN response to a field in VASP, 4 runs (99 to 102 atoms): 1,018 to 1,436 s each on 16 vCPUs (AMD EPYC, Intel Xeon).", "r²SCAN+rVV10 force constants in VASP, 4 runs (99 to 102 atoms): 450 to 854 s each on 16 vCPUs (AMD EPYC, Intel Xeon).", "r²SCAN+rVV10 elastic constants in VASP, 6 runs (99 to 102 atoms): 605 to 1,125 s each on 16 vCPUs (AMD EPYC, Intel Xeon).", "HSE06 levels in VASP, 4 runs (99 to 102 atoms): 160 to 357 s each on 16 vCPUs (Intel Xeon).", "r²SCAN optical spectrum in VASP, 4 runs (99 to 102 atoms): 470 to 634 s each on 16 vCPUs (AMD EPYC, Intel Xeon)."]}